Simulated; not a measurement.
{"formula": "TiNiRhGe", "space_group": "I-4m2", "property": "Bader charges", "method": {"name": "r²SCAN, with Bader's analysis of the density", "program": "our DFT code", "known_error": "In our tests on over 100 crystals, our DFT code's and VASP's mean charges of an element differed by 0.01 e in the median, and by about 0.3 e at most, in perchlorates, where our DFT code's match a calculation with all the electrons."}, "notes": ["A Bader charge is not an oxidation state: in a salt it's usually smaller, and in an alloy it also counts how the atoms share the space.", "Our own script averages the atoms' charges, and gives any maximum of the density on a bond between two like atoms of a non-metal or metalloid to those atoms.", "Electrons between the atoms, as in an electride, count as an atom's unless the density has a maximum there.", "The remaining notes are on the crystal's structure and ground state.", "r²SCAN can give a metal moments that are too large, or that the real one lacks, and can choose the wrong order."], "structure": {"cell": {"a": 3.907, "c": 7.022}, "sites": [["Ti", "2a", 0, 0, 0], ["Ni", "2c", 0, 0.5, 0.25], ["Rh", "2d", 0, 0.5, 0.75], ["Ge", "2b", 0, 0, 0.5]], "relaxed_in": "r²SCAN", "starting_structure": "a calculated one from the Alexandria database"}, "values": {"mean_charges_e": {"Ti": 1.44, "Ni": -0.26, "Rh": -0.94, "Ge": -0.24}, "mean_basin_volumes_Å3": {"Ti": 9.2, "Ni": 12.3, "Rh": 17.2, "Ge": 14.8}}, "ground_state": {"method": "r²SCAN", "program": "our DFT code", "energy_above_hull_meV_per_atom": 82, "magnetic_order": "ferromagnetic"}, "run_times": {"this_property": ["Our DFT code, r²SCAN single point with Bader charges (4 atoms, 3,888 k-points, spin-polarised): 1.7 min on 4 vCPUs (AMD EPYC)."]}}